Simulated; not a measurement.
{"material": "amorphous Al₀.₅Ti₀.₅O₁.₅N₀.₁₇ on monolayer MoS₂", "family": "amorphous insulators on monolayer channels", "design": {"channel": "MoS2", "host": "Ti", "guest": "Al", "share": 0.5, "nitrogen": 0.1}, "what": "one cell of amorphous Al₀.₅Ti₀.₅O₁.₅N₀.₁₇", "formula": "Al21Ti21N7O63", "method": "Quenched from the melt with the learned potential PET-MAD, which also gave the vibrations, and relaxed with its cell in r²SCAN (our DFT code). The gap with vibrations is from one snapshot, so its difference from the gap at rest is noisy. A gap is at Γ. It passes over one filled level for every 20 anions, and up to as many empty ones that are spread over fewer than ten atoms. The optical permittivity is from r²SCAN in VASP.", "check_against_measurements": {"summary": "This method failed its check, against 20 barriers for holes by photoemission on MoS₂ and WS₂ of one or more layers. A change of insulator was 1.31 eV off (root mean square), where 0.5 was allowed and predicting no change gives 1.28. The values were 1.0 eV off, and the worst, one each of TiO₂ and ZnO, 2.5 eV. Three changes of channel on silica were 0.95 eV off, against 0.57. Six conduction edges by internal photoemission were from 0.4 eV too low to 1.4 eV too high. These figures are from before hydrogen was tethered to the anions in the melt. The channel's gap, which the barrier for electrons subtracts, is unchecked, as are the density, the permittivity and the bonds.", "properties": {}}, "caveats": ["By our own rule, a cell is partly crystallised if its cations' strongest Bragg peak is over half a perfect crystal's. Glassy ones have 0.15 to 0.4 of it, and some lie between.", "The hybrid's gaps of these glasses can miss those of real films by about 2 eV either way. Silica's is 9.9 eV against a measured 8.9 (Afanas'ev and Stesmans, 2000)."], "quench_ps": 14.1, "partly_crystallised": false, "density_g_cm3": 3.047, "optical_permittivity_zz": 3.726, "gap_ev": {"r2scan": 3.284, "hse06": 4.495, "dielectric_dependent_pbe0": 5.442, "dielectric_dependent_pbe0_with_vibrations": 4.978}, "cations": {"Al": {"anions_around": 4.19, "median_bond_angstrom": 1.786}, "Ti": {"anions_around": 5.143, "median_bond_angstrom": 1.938}}, "largest_force_left_ev_angstrom": 0.039, "structure_from_learned_potential": {"lattice_angstrom": [[11.337, 0.0, 0.0], [0.0, 11.337, 0.0], [0.0, 0.0, 11.337]], "sites_fractional": [["Ti", 0.8401, 0.3884, 0.9363], ["Al", 0.8735, 0.0094, 0.9141], ["O", 0.9561, 0.0946, 0.2347], ["Ti", 0.454, 0.5919, 0.5771], ["N", 0.6029, 0.8612, 0.3651], ["O", 0.7179, 0.0837, 0.1929], ["Ti", 0.2799, 0.1565, 0.7798], ["Ti", 0.4229, 0.6201, 0.0277], ["Ti", 0.7266, 0.5577, 0.7174], ["O", 0.5359, 0.0399, 0.4866], ["Al", 0.6737, 0.9463, 0.5017], ["O", 0.1292, 0.8732, 0.1628], ["O", 0.2422, 0.9993, 0.7563], ["O", 0.5371, 0.6777, 0.9388], ["O", 0.3805, 0.2933, 0.8575], ["O", 0.8982, 0.4915, 0.3685], ["O", 0.7848, 0.2982, 0.0508], ["O", 0.6427, 0.4044, 0.2198], ["O", 0.6623, 0.6167, 0.34], ["Ti", 0.1084, 0.5776, 0.0414], ["O", 0.3619, 0.0846, 0.9121], ["O", 0.7358, 0.4733, 0.8548], ["O", 0.144, 0.7025, 0.6734], ["Ti", 0.3249, 0.1612, 0.2916], ["O", 0.7861, 0.0125, 0.4028], ["Ti", 0.0094, 0.1926, 0.71], ["N", 0.8669, 0.8366, 0.2417], ["O", 0.9759, 0.4602, 0.9898], ["O", 0.7453, 0.4866, 0.5504], ["Ti", 0.0831, 0.9281, 0.7561], ["O", 0.8026, 0.5949, 0.1457], ["Al", 0.516, 0.3559, 0.1489], ["Ti", 0.5562, 0.1357, 0.6265], ["Al", 0.4774, 0.1899, 0.9178], ["O", 0.7389, 0.0863, 0.9456], ["O", 0.3464, 0.5536, 0.8726], ["Al", 0.1862, 0.6375, 0.534], ["Ti", 0.7533, 0.5093, 0.272], ["O", 0.0368, 0.9435, 0.3808], ["Al", 0.8121, 0.8169, 0.7216], ["Al", 0.8137, 0.2386, 0.5307], ["Ti", 0.7157, 0.912, 0.2451], ["O", 0.2528, 0.6696, 0.0789], ["O", 0.4055, 0.3147, 0.2526], ["O", 0.2036, 0.135, 0.2026], ["O", 0.813, 0.2576, 0.3799], ["Al", 0.2777, 0.8088, 0.1617], ["O", 0.4804, 0.6479, 0.1714], ["N", 0.658, 0.2516, 0.5815], ["Ti", 0.3316, 0.9117, 0.8931], ["Al", 0.2571, 0.6418, 0.7776], ["O", 0.2429, 0.4882, 0.3749], ["O", 0.4919, 0.7298, 0.6418], ["O", 0.4466, 0.0642, 0.254], ["Al", 0.2724, 0.1408, 0.5348], ["Al", 0.6505, 0.0107, 0.8208], ["O", 0.9391, 0.9335, 0.033], ["Al", 0.0208, 0.6577, 0.7557], ["Ti", 0.8369, 0.7484, 0.1098], ["N", 0.0725, 0.9292, 0.5939], ["Al", 0.8185, 0.1309, 0.3032], ["O", 0.4798, 0.4296, 0.4787], ["O", 0.0713, 0.3231, 0.2922], ["O", 0.0673, 0.5375, 0.5042], ["N", 0.6968, 0.7093, 0.7498], ["O", 0.3025, 0.5714, 0.6283], ["O", 0.7779, 0.9196, 0.8296], ["O", 0.1528, 0.2529, 0.8214], ["Ti", 0.5283, 0.7091, 0.3147], ["O", 0.6916, 0.8271, 0.1114], ["Ti", 0.44, 0.9551, 0.3682], ["Al", 0.0652, 0.8444, 0.0207], ["N", 0.2889, 0.0163, 0.4318], ["O", 0.0793, 0.5508, 0.1942], ["O", 0.9949, 0.7062, 0.0339], ["O", 0.2979, 0.2535, 0.4329], ["O", 0.3513, 0.8768, 0.0424], ["Al", 0.3367, 0.4163, 0.934], ["O", 0.5497, 0.2283, 0.0511], ["Al", 0.1689, 0.9021, 0.459], ["Al", 0.361, 0.3904, 0.3875], ["O", 0.5681, 0.5042, 0.6719], ["Al", 0.6986, 0.1725, 0.0658], ["N", 0.9885, 0.0574, 0.8038], ["Al", 0.6101, 0.4012, 0.5573], ["O", 0.9342, 0.2973, 0.8351], ["O", 0.3503, 0.7689, 0.8133], ["O", 0.1594, 0.87, 0.9051], ["O", 0.1978, 0.4186, 0.0057], ["Ti", 0.9363, 0.9677, 0.5162], ["O", 0.2001, 0.7555, 0.4413], ["O", 0.0409, 0.2206, 0.0495], ["Ti", 0.0743, 0.3258, 0.9455], ["O", 0.3784, 0.8277, 0.2803], ["O", 0.9268, 0.3344, 0.5927], ["O", 0.9059, 0.5765, 0.6852], ["O", 0.6552, 0.0044, 0.6564], ["Ti", 0.9133, 0.4836, 0.5371], ["O", 0.1197, 0.6015, 0.8624], ["O", 0.44, 0.6507, 0.4287], ["Al", 0.0644, 0.2013, 0.1999], ["O", 0.3831, 0.1655, 0.6462], ["O", 0.5692, 0.1458, 0.803], ["Al", 0.9968, 0.938, 0.2316], ["O", 0.5259, 0.9132, 0.8466], ["O", 0.8128, 0.8664, 0.5711], ["O", 0.9587, 0.7977, 0.7778], ["Ti", 0.5347, 0.7591, 0.7986], ["O", 0.1499, 0.1701, 0.6263], ["O", 0.9043, 0.1184, 0.5844], ["Ti", 0.0848, 0.4727, 0.3336], ["O", 0.4426, 0.4494, 0.0464]]}, "structure_after_r2scan": {"lattice_angstrom": [[11.111, -0.137, -0.039], [-0.137, 11.579, -0.226], [-0.039, -0.226, 11.349]], "sites_fractional": [["Ti", 0.8344, 0.382, 0.9295], ["Al", 0.8733, 0.0012, 0.919], ["O", 0.9586, 0.0917, 0.2369], ["Ti", 0.4528, 0.5919, 0.5754], ["N", 0.6017, 0.8628, 0.3643], ["O", 0.717, 0.0828, 0.1933], ["Ti", 0.2799, 0.1488, 0.7783], ["Ti", 0.427, 0.6166, 0.0259], ["Ti", 0.7262, 0.5566, 0.7173], ["O", 0.5387, 0.0436, 0.4843], ["Al", 0.6727, 0.9487, 0.5006], ["O", 0.13, 0.872, 0.1623], ["O", 0.2489, 0.9898, 0.7545], ["O", 0.5425, 0.6785, 0.9409], ["O", 0.3806, 0.2875, 0.8585], ["O", 0.8935, 0.4954, 0.3622], ["O", 0.7798, 0.2996, 0.0466], ["O", 0.6416, 0.4122, 0.2221], ["O", 0.6619, 0.6277, 0.3458], ["Ti", 0.1055, 0.5775, 0.038], ["O", 0.364, 0.0829, 0.9126], ["O", 0.7355, 0.4706, 0.8508], ["O", 0.1459, 0.7143, 0.6827], ["Ti", 0.3293, 0.16, 0.2883], ["O", 0.7879, 0.0123, 0.4035], ["Ti", 0.0109, 0.1744, 0.7247], ["N", 0.8632, 0.8392, 0.2405], ["O", 0.9727, 0.4569, 0.9835], ["O", 0.7404, 0.4896, 0.5482], ["Ti", 0.0892, 0.9175, 0.7543], ["O", 0.796, 0.6024, 0.1426], ["Al", 0.5161, 0.3572, 0.1467], ["Ti", 0.56, 0.1378, 0.6286], ["Al", 0.4789, 0.1901, 0.9189], ["O", 0.7412, 0.0814, 0.9506], ["O", 0.3491, 0.547, 0.8688], ["Al", 0.1838, 0.6516, 0.5405], ["Ti", 0.7509, 0.5224, 0.2714], ["O", 0.0359, 0.9457, 0.3823], ["Al", 0.8107, 0.8166, 0.7172], ["Al", 0.8182, 0.2438, 0.5347], ["Ti", 0.7113, 0.9131, 0.2407], ["O", 0.2558, 0.6717, 0.0736], ["O", 0.406, 0.3109, 0.2494], ["O", 0.2031, 0.1355, 0.1996], ["O", 0.8136, 0.252, 0.3845], ["Al", 0.2801, 0.8102, 0.1572], ["O", 0.4832, 0.6491, 0.1706], ["N", 0.6595, 0.2572, 0.5876], ["Ti", 0.338, 0.9125, 0.8962], ["Al", 0.2598, 0.6393, 0.7814], ["O", 0.2459, 0.4833, 0.3623], ["O", 0.4934, 0.7276, 0.6452], ["O", 0.4475, 0.0599, 0.2517], ["Al", 0.2746, 0.1455, 0.5331], ["Al", 0.651, 0.0127, 0.8193], ["O", 0.9375, 0.9257, 0.0341], ["Al", 0.0199, 0.6602, 0.7591], ["Ti", 0.8326, 0.7502, 0.1067], ["N", 0.0704, 0.9305, 0.5935], ["Al", 0.8197, 0.1271, 0.3071], ["O", 0.4783, 0.4312, 0.4763], ["O", 0.0655, 0.3258, 0.2926], ["O", 0.0689, 0.549, 0.4961], ["N", 0.6989, 0.7063, 0.7509], ["O", 0.2969, 0.5762, 0.628], ["O", 0.7753, 0.9203, 0.8238], ["O", 0.1517, 0.2365, 0.8345], ["Ti", 0.5241, 0.7109, 0.3184], ["O", 0.6859, 0.8276, 0.1071], ["Ti", 0.4382, 0.9578, 0.3658], ["Al", 0.0655, 0.841, 0.0187], ["N", 0.2886, 0.0203, 0.4291], ["O", 0.0785, 0.5496, 0.1887], ["O", 0.9938, 0.7043, 0.0313], ["O", 0.299, 0.2529, 0.4317], ["O", 0.3553, 0.8845, 0.0458], ["Al", 0.3388, 0.4139, 0.9295], ["O", 0.5494, 0.2271, 0.0552], ["Al", 0.1689, 0.9056, 0.4586], ["Al", 0.3595, 0.3871, 0.3831], ["O", 0.5632, 0.5048, 0.6734], ["Al", 0.6997, 0.1711, 0.0695], ["N", 0.9927, 0.0443, 0.8106], ["Al", 0.6062, 0.4006, 0.5586], ["O", 0.9303, 0.2844, 0.8324], ["O", 0.355, 0.7633, 0.8224], ["O", 0.1621, 0.8676, 0.9056], ["O", 0.1975, 0.4205, 0.0011], ["Ti", 0.9341, 0.972, 0.5183], ["O", 0.202, 0.7629, 0.4485], ["O", 0.0332, 0.2252, 0.0553], ["Ti", 0.0717, 0.3221, 0.9498], ["O", 0.3768, 0.8255, 0.2806], ["O", 0.93, 0.3486, 0.5835], ["O", 0.9057, 0.5788, 0.6832], ["O", 0.6548, 0.0077, 0.6555], ["Ti", 0.9112, 0.4889, 0.5317], ["O", 0.1193, 0.5992, 0.859], ["O", 0.4347, 0.6503, 0.4305], ["Al", 0.0634, 0.2021, 0.2026], ["O", 0.3872, 0.1632, 0.6462], ["O", 0.5747, 0.1464, 0.8061], ["Al", 0.9983, 0.9393, 0.2315], ["O", 0.5261, 0.9136, 0.8473], ["O", 0.8099, 0.8695, 0.5699], ["O", 0.9563, 0.7968, 0.7789], ["Ti", 0.5372, 0.7586, 0.8034], ["O", 0.1574, 0.1644, 0.6345], ["O", 0.9041, 0.1239, 0.5909], ["Ti", 0.0856, 0.4753, 0.3288], ["O", 0.4456, 0.4481, 0.0447]]}, "run_times": ["r²SCAN and HSE06 on the channel in our DFT code, 2 runs (3 to 12 atoms): 8 to 30 s each on 16 vCPUs (AMD EPYC, Intel Xeon).", "melt, quench and vibrations of the glass with PET-MAD, 6 runs (112 atoms): 2,227 to 2,305 s each on 4 vCPUs (AMD EPYC).", "r²SCAN relaxation of the glass in our DFT code, 6 runs (112 atoms): 220 to 938 s each on 16 vCPUs (AMD EPYC).", "levels of the glass in our DFT code, once with HSE06 and twice with dielectric-dependent PBE0, 6 runs (112 atoms): 280 to 652 s each on 16 vCPUs (AMD EPYC).", "melt and quench of the film with PET-MAD, 16 runs (140 atoms): 2,239 to 4,542 s each on 4 vCPUs (AMD EPYC).", "relaxation of the sheet on the film with PET-MAD and D3, 16 runs (176 atoms): 409 to 1,082 s each on 4 vCPUs (AMD EPYC).", "r²SCAN+rVV10 relaxation of the stack in our DFT code, 16 runs (176 atoms): 71 to 265 s each on 16 vCPUs (AMD EPYC, Intel Xeon)."]}